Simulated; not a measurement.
{"material": "amorphous SiO₂/largely crystalline HfO₂ with an oxide layer of 50% Dy and 50% Po", "family": "dipole layers between amorphous silica and largely crystalline hafnia", "design": {"dopant": "Dy", "codopant": "Po", "share": 50}, "added_cations_1e14_per_cm2": {"Dy": 3.63, "Po": 3.63}, "method": "Learned potentials made this structure. NEP89 quenched the two films, and PET-MAD relaxed them, and then, with every mass set to 25 u, melted the middle of the stack at 5000 K, held it at 3200 K for 4.5 ps, cooled it to 1400 K in 9 ps and then to 100 K, and relaxed it. r²SCAN in our DFT code at 500 eV (PAW, Γ point, dipole correction) then relaxed it for up to 12 steps, towards 0.12 eV/Å. Atoms tagged 0 stayed where the potentials put them, and those tagged 2 moved as one body. The undoped stacks' and crystalline oxides' values were calculated beforehand in our DFT code, with the same PAW files. A threshold shift is the vacuum step of a blank, which is the same stack with a layer of HfO₂, less this stack's. The learned potential is poor for open 4f shells, so it melted Y in place of Dy, and only the DFT relaxation tells the two apart. There Dy is trivalent, with its 4f electrons held in the core, so their levels are left out of the gap.", "check_against_measurements": "This method missed its check: for six elements, differences between mean shifts were 0.32 V off, where 0.25 was allowed and predicting no change gives 0.44. That supports a large change's direction, and not its size. The other quantities are unchecked. Measured with Dy alone, in other stacks: about −0.25 V from a 1 nm cap, of which an unknown share reached the interface (Van Elshocht et al., Journal of Vacuum Science and Technology B 27, 209, 2009). No measured shift was compared for Po.", "limits": "There is no silicon channel, gate metal or fixed charge, and the layer was put at the interface by hand. The potentials have no explicit long-range electrostatics. PET-MAD's energies favour large dipoles more than r²SCAN's do, so it probably exaggerates differences between layers. The slab's free faces can set its gap. The melt's height is fixed by an assumed volume for each oxide, which the added thickness mostly repeats.", "note": "This is one small glass. Its step scatters from glass to glass by 0.6 to 1.2 V, depending on the layer, so only the mean of many is a prediction. A state's shares are as our DFT code divides it among the atoms, and another division would give other shares.", "caution": "Some of these results are doubtful; see the notes after them.", "zero_of_the_shifts": "The blank only adds HfO₂ to HfO₂, which should shift nothing, yet its vacuum step lies 0.26 ± 0.05 V from that of the stack with no layer, for an unknown cause. So the zero of these shifts is unsure by about that much, and those from the blank were mostly more negative than the measured ones.", "threshold_shift_of_all_cells_V": {"mean": -0.681, "standard_error": 0.073, "cells": 126, "mean_from_the_stack_with_no_layer": -0.402}, "r2SCAN": {"vacuum_step_hafnia_less_silica_eV": -1.067, "slab_gap_eV": 2.863, "highest_filled_state_shares": {"O": 0.89, "Si": 0.03, "Hf": 0.01, "Po": 0.07, "Dy": 0.0}, "lowest_empty_state_shares": {"O": 0.49, "Si": 0.01, "Hf": 0.04, "Po": 0.45, "Dy": 0.01}, "threshold_shift_V": -0.573, "largest_force_left_eV_per_angstrom": 0.064, "dopants": {"Dy": {"effective_coordination_number": 5.34, "oxygen_bond_angstrom": 2.242, "share_of_its_oxygens_on_Si": 0.29, "share_of_its_oxygens_on_Hf": 0.76}, "Po": {"effective_coordination_number": 4.0, "oxygen_bond_angstrom": 2.111, "share_of_its_oxygens_on_Si": 0.38, "share_of_its_oxygens_on_Hf": 0.5}}, "Si_O_Si_bridges": 42, "oxygens_on_one_Si": 12, "O_O_bonds": 0}, "HSE06_on_that_structure": {"vacuum_step_hafnia_less_silica_eV": -1.196, "slab_gap_eV": 3.713}, "structure_from_the_learned_potentials": {"cell_angstrom": [10.5, 10.5, 29.0], "elements": "O O Si O Si O Si O O O O Si O Si O O Si O O O O O O Si O O O O Si O O O Si Si Si O O Si O O Si O Si O O Si Si O O Si O Si Si O Si Si O O O O O O O O O O O Si O O Si Si O O Hf Hf O O O Hf Hf O O O O Hf Hf O Hf O Hf Hf O O O O O O O Hf Hf O O O O O O O O O Hf Hf O O O Hf Hf O O Hf O Hf O O O O Hf O Hf Hf O Hf Hf O O O O O Hf O Hf O O O O Po Po O O O Dy O O O O O Po O O Dy O Dy Po O Dy O", "tags": "0000110011101101010100000011000010000101101100111010111101000110010010101112212211121221222121112122111121111221121212222122211122211222121212211111111111111111111111", "positions_angstrom": [[2.664, 7.051, 7.268], [5.564, 3.476, 7.74], [6.219, 0.589, 6.77], [2.446, 10.055, 8.68], [6.014, 3.492, 11.388], [9.174, 9.631, 11.906], [6.163, 3.412, 6.239], [1.375, 8.033, 5.236], [7.754, 8.534, 13.736], [6.89, 6.767, 9.875], [10.433, 8.562, 14.013], [8.824, 4.387, 7.057], [5.495, 7.438, 11.968], [8.753, 0.711, 11.959], [7.292, 1.156, 7.882], [3.936, 3.326, 10.242], [5.41, 6.345, 5.746], [4.214, 6.924, 9.684], [6.736, 7.254, 5.436], [6.779, 10.356, 15.585], [0.376, 8.959, 7.487], [8.032, 5.595, 7.737], [9.531, 3.603, 8.298], [0.558, 3.048, 8.32], [3.46, 4.846, 8.318], [6.916, 9.828, 6.035], [5.126, 2.366, 12.262], [8.279, 1.13, 10.493], [0.179, 8.973, 5.889], [4.008, 6.889, 5.052], [3.392, 2.081, 8.34], [5.607, 4.732, 5.422], [2.448, 2.937, 10.856], [7.649, 8.38, 6.227], [3.836, 6.4, 8.195], [9.908, 4.815, 5.917], [5.872, 1.86, 5.773], [9.215, 8.43, 13.0], [5.21, 6.528, 7.344], [0.935, 8.154, 10.033], [1.736, 5.352, 12.587], [7.77, 8.082, 7.838], [5.496, 6.559, 10.645], [9.479, 6.649, 9.474], [9.162, 8.438, 5.59], [3.307, 0.58, 7.718], [8.04, 6.804, 8.772], [9.452, 7.197, 11.986], [7.082, 3.681, 12.662], [0.934, 4.253, 5.811], [2.562, 1.38, 11.365], [4.21, 3.451, 8.604], [7.001, 1.315, 9.524], [5.382, 9.758, 13.415], [0.921, 9.47, 8.966], [6.861, 9.908, 14.06], [0.987, 2.714, 5.19], [6.562, 2.857, 10.01], [1.383, 4.032, 7.341], [1.86, 5.415, 5.178], [4.829, 0.07, 7.466], [1.234, 3.106, 9.795], [0.242, 0.108, 9.834], [2.594, 0.757, 6.262], [7.766, 3.491, 6.258], [10.113, 1.451, 12.415], [0.278, 0.039, 5.382], [2.464, 6.873, 5.648], [7.557, 0.651, 13.126], [0.528, 1.597, 7.571], [10.465, 7.009, 10.688], [1.073, 1.298, 6.041], [7.862, 6.995, 19.538], [5.338, 5.468, 18.163], [9.022, 5.375, 19.664], [2.49, 8.82, 23.528], [1.019, 8.823, 22.134], [2.95, 6.35, 12.896], [8.99, 8.831, 21.927], [2.492, 1.818, 23.527], [1.409, 9.156, 15.27], [10.051, 0.107, 20.332], [10.022, 8.846, 18.36], [1.344, 0.071, 23.948], [4.893, 1.865, 18.008], [2.491, 5.316, 23.525], [10.407, 3.569, 22.412], [1.048, 3.561, 16.539], [7.744, 5.321, 23.512], [3.789, 7.068, 23.897], [5.154, 7.07, 22.422], [3.92, 1.995, 19.691], [3.787, 0.069, 23.902], [3.133, 9.195, 12.085], [1.718, 0.195, 14.01], [4.867, 8.826, 17.945], [8.99, 1.82, 21.93], [3.22, 5.266, 15.959], [1.022, 5.318, 22.129], [5.151, 0.07, 22.424], [4.135, 5.347, 19.734], [10.326, 7.078, 20.299], [2.057, 1.544, 19.112], [0.879, 7.368, 16.563], [3.736, 8.824, 21.942], [0.298, 5.408, 18.417], [8.544, 4.868, 17.602], [5.032, 3.579, 20.335], [3.206, 8.314, 15.164], [6.266, 8.821, 22.128], [5.155, 3.569, 22.421], [0.973, 3.344, 18.592], [10.205, 3.545, 20.23], [6.268, 1.818, 22.135], [2.011, 9.094, 19.334], [10.409, 7.07, 22.41], [3.957, 8.741, 19.7], [9.041, 7.073, 23.88], [6.598, 0.068, 23.946], [7.743, 8.821, 23.513], [8.994, 5.322, 21.927], [2.43, 3.831, 15.127], [1.344, 3.57, 23.948], [9.039, 0.073, 23.89], [3.74, 1.817, 21.941], [4.942, 7.126, 20.388], [0.762, 0.069, 18.594], [6.356, 4.426, 15.144], [7.745, 1.819, 23.517], [10.406, 0.073, 22.414], [3.788, 3.566, 23.897], [4.06, 7.966, 13.332], [8.679, 1.709, 19.7], [6.268, 5.321, 22.127], [6.599, 3.574, 23.943], [1.346, 7.067, 23.943], [2.983, 6.809, 18.721], [9.038, 3.572, 23.883], [1.02, 7.359, 18.575], [3.74, 5.316, 21.941], [8.728, 8.728, 19.871], [1.022, 1.821, 22.132], [6.6, 7.072, 23.941], [4.7, 0.097, 20.191], [10.129, 1.771, 18.32], [1.127, 10.447, 12.041], [6.979, 5.968, 13.843], [2.276, 3.849, 12.183], [0.893, 5.82, 11.28], [1.038, 4.983, 14.044], [4.552, 0.24, 11.598], [5.85, 0.306, 9.979], [8.642, 6.16, 14.886], [5.535, 7.089, 14.789], [5.518, 5.008, 11.138], [4.024, 2.696, 14.739], [6.786, 3.783, 17.798], [7.622, 1.843, 17.927], [7.604, 10.348, 19.478], [10.278, 5.529, 16.083], [1.277, 10.363, 16.744], [4.33, 6.956, 16.691], [5.987, 2.567, 14.248], [2.742, 3.933, 19.282], [6.183, 0.138, 17.709], [7.667, 3.705, 19.71]]}, "structure_after_r2SCAN": {"cell_angstrom": [10.5, 10.5, 29.0], "elements": "O O Si O Si O Si O O O O Si O Si O O Si O O O O O O Si O O O O Si O O O Si Si Si O O Si O O Si O Si O O Si Si O O Si O Si Si O Si Si O O O O O O O O O O O Si O O Si Si O O Hf Hf O O O Hf Hf O O O O Hf Hf O Hf O Hf Hf O O O O O O O Hf Hf O O O O O O O O O Hf Hf O O O Hf Hf O O Hf O Hf O O O O Hf O Hf Hf O Hf Hf O O O O O Hf O Hf O O O O Po Po O O O Dy O O O O O Po O O Dy O Dy Po O Dy O", "tags": "0000110011101101010100000011000010000101101100111010111101000110010010101112212211121221222121112122111121111221121212222122211122211222121212211111111111111111111111", "positions_angstrom": [[2.664, 7.051, 7.268], [5.564, 3.476, 7.74], [6.219, 0.589, 6.77], [2.446, 10.055, 8.68], [6.126, 3.648, 11.404], [9.197, 9.794, 11.826], [6.163, 3.412, 6.239], [1.375, 8.033, 5.236], [7.872, 8.847, 13.79], [6.88, 6.73, 9.843], [10.582, 8.876, 13.88], [8.824, 4.387, 7.057], [5.589, 7.609, 11.886], [8.822, 0.882, 11.866], [7.292, 1.156, 7.882], [3.97, 3.364, 10.234], [5.41, 6.345, 5.746], [4.198, 6.951, 9.677], [6.736, 7.254, 5.436], [6.843, 10.781, 15.497], [0.376, 8.959, 7.487], [8.032, 5.595, 7.737], [9.531, 3.603, 8.298], [0.558, 3.048, 8.32], [3.46, 4.846, 8.318], [6.916, 9.828, 6.035], [5.245, 2.553, 12.307], [8.343, 1.277, 10.401], [0.179, 8.973, 5.889], [4.008, 6.889, 5.052], [3.392, 2.081, 8.34], [5.607, 4.732, 5.422], [2.462, 3.068, 10.833], [7.649, 8.38, 6.227], [3.836, 6.4, 8.195], [9.908, 4.815, 5.917], [5.872, 1.86, 5.773], [9.284, 8.658, 12.983], [5.21, 6.528, 7.344], [0.884, 8.265, 10.045], [1.83, 5.543, 12.525], [7.77, 8.082, 7.838], [5.492, 6.633, 10.633], [9.459, 6.684, 9.506], [9.162, 8.438, 5.59], [3.307, 0.58, 7.718], [8.038, 6.805, 8.763], [9.444, 7.372, 12.009], [7.222, 3.88, 12.635], [0.934, 4.253, 5.811], [2.578, 1.525, 11.332], [4.21, 3.451, 8.604], [7.023, 1.458, 9.499], [5.479, 9.964, 13.367], [0.904, 9.536, 8.945], [6.946, 10.199, 14.011], [0.987, 2.714, 5.19], [6.64, 3.021, 10.005], [1.383, 4.032, 7.341], [1.86, 5.415, 5.178], [4.829, 0.07, 7.466], [1.235, 3.188, 9.787], [0.273, 0.209, 9.801], [2.594, 0.757, 6.262], [7.766, 3.491, 6.258], [10.192, 1.595, 12.313], [0.278, 0.039, 5.382], [2.464, 6.873, 5.648], [7.634, 0.897, 13.037], [0.528, 1.597, 7.571], [10.43, 7.127, 10.698], [1.073, 1.298, 6.041], [8.076, 7.557, 19.412], [5.535, 6.05, 18.034], [9.22, 5.932, 19.544], [2.714, 9.407, 23.376], [1.244, 9.41, 21.982], [3.088, 6.501, 12.79], [9.214, 9.418, 21.775], [2.716, 2.406, 23.375], [1.557, 9.52, 15.172], [10.267, 0.67, 20.174], [10.212, 9.411, 18.198], [1.568, 0.659, 23.796], [5.068, 2.437, 17.86], [2.715, 5.904, 23.373], [10.632, 4.157, 22.26], [1.248, 4.051, 16.489], [7.968, 5.909, 23.36], [4.013, 7.656, 23.746], [5.378, 7.658, 22.27], [4.117, 2.58, 19.556], [4.012, 0.657, 23.751], [3.207, 9.36, 12.004], [1.87, 0.474, 13.846], [5.028, 9.376, 17.812], [9.215, 2.408, 21.778], [3.417, 5.76, 15.929], [1.247, 5.906, 21.977], [5.376, 0.658, 22.273], [4.334, 5.929, 19.607], [10.539, 7.66, 20.148], [2.269, 2.086, 18.962], [0.979, 7.82, 16.423], [3.96, 9.412, 21.79], [0.491, 5.94, 18.306], [8.699, 5.413, 17.489], [5.28, 4.162, 20.155], [3.332, 8.65, 15.034], [6.49, 9.409, 21.977], [5.379, 4.157, 22.27], [1.189, 3.883, 18.524], [10.425, 4.108, 20.11], [6.492, 2.406, 21.983], [2.184, 9.642, 19.205], [10.633, 7.658, 22.259], [4.125, 9.311, 19.57], [9.265, 7.661, 23.728], [6.822, 0.656, 23.795], [7.967, 9.409, 23.362], [9.218, 5.91, 21.775], [2.653, 4.303, 15.125], [1.568, 4.158, 23.797], [9.263, 0.661, 23.738], [3.964, 2.405, 21.789], [5.139, 7.709, 20.237], [0.969, 0.619, 18.424], [6.626, 4.676, 15.13], [7.97, 2.407, 23.366], [10.63, 0.661, 22.263], [4.012, 4.153, 23.746], [4.158, 8.153, 13.234], [8.889, 2.262, 19.56], [6.492, 5.909, 21.976], [6.823, 4.161, 23.791], [1.57, 7.655, 23.791], [3.159, 7.358, 18.589], [9.263, 4.159, 23.731], [1.195, 7.906, 18.426], [3.964, 5.904, 21.79], [8.945, 9.292, 19.733], [1.246, 2.409, 21.981], [6.824, 7.66, 23.79], [4.919, 0.67, 20.006], [10.329, 2.325, 18.177], [1.174, 10.589, 11.953], [7.118, 6.205, 13.784], [2.315, 4.025, 12.127], [0.902, 5.981, 11.284], [1.178, 5.293, 14.016], [4.573, 0.5, 11.628], [5.844, 0.511, 9.995], [8.784, 6.52, 14.755], [5.675, 7.33, 14.684], [5.482, 5.115, 11.219], [4.23, 3.138, 14.726], [6.946, 4.329, 17.763], [7.798, 2.401, 17.785], [7.804, 10.907, 19.371], [10.415, 5.942, 16.01], [1.541, 10.791, 16.601], [4.546, 7.489, 16.611], [6.148, 2.834, 14.253], [2.956, 4.479, 19.205], [6.336, 0.687, 17.669], [7.907, 4.248, 19.639]]}, "notes_on_the_results": {"known_limit": "Where our DFT code holds a lanthanide's 4f shell in the core, it uses pslibrary's PAW files with an added f projector. That projector was set by agreement with VASP, so a repeat in VASP isn't wholly independent. "}, "run_times": ["melt and quench of 2 cells with the learned potential PET-MAD, 64 runs (166 atoms): 2,064 to 7,037 s each on 4 vCPUs (AMD EPYC, Intel Xeon).", "r²SCAN relaxation in our DFT code, 128 runs (166 atoms): 518 to 2,985 s each on 16 vCPUs (AMD EPYC, Intel Xeon).", "HSE06 single point in our DFT code, 4 runs (166 atoms): 875 to 1,582 s each on 16 vCPUs (AMD EPYC, Intel Xeon)."]}